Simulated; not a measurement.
{"formula": "SrMgCu2H6", "space_group": "C2/c", "property": "effective masses", "method": {"name": "r²SCAN without spin–orbit coupling or phonons, as the bare bands' conductivity masses, averaged over each edge's carriers at 300 K", "program": "The DFT code and BoltzTraP2 26.3.1", "known_error": "In our tests against HSE06 with spin–orbit coupling, r²SCAN's mean masses were 8% off for the electrons of 12 semiconductors and 13% off for the holes of nine, which were mostly too light."}, "notes": ["A carrier's mass is the harmonic mean over directions.", "The distance to the next band is the least at one k-point, among the states within 0.1 eV of the edge.", "Coordinates of k are in the reciprocal axes of the conventional cell.", "The remaining notes are on the crystal's structure and ground state.", "The gap in r²SCAN is typically 20 to 30% too narrow, by our tests."], "structure": {"cell": {"a": 8.697, "b": 9.398, "c": 5.415, "beta": 105.44}, "sites": [["Sr", "4e", 0, 0.1735, 0.25], ["Mg", "4e", 0, 0.5941, 0.25], ["Cu", "8f", 0.2279, 0.0915, 0.8077], ["H", "8f", 0.0813, 0.4053, 0.1161], ["H", "8f", 0.1521, 0.2456, 0.6993], ["H", "8f", 0.1649, 0.0117, 0.038]], "relaxed_in": "r²SCAN", "starting_structure": "a calculated one from the Alexandria database"}, "values": {"electron_mass_mₑ": 0.34, "electron_masses_by_direction_mₑ": {"at 7° from the normal to the ab plane": 0.19, "along b": 0.42, "at 7° from a": 0.98}, "electron_density_of_states_mass_mₑ": 0.41, "effective_density_of_conduction_states_at_300_K_per_cm3": 6.7e+18, "conduction_bottom_at": "zone-boundary point k = (0, 1, 0)", "distance_to_the_next_conduction_band_eV": 1.16, "hole_mass_mₑ": 0.79, "hole_masses_by_direction_mₑ": {"at 4° from c": 0.62, "at 4° from the normal to the bc plane": 0.81, "along b": 1.0}, "hole_density_of_states_mass_mₑ": 0.75, "effective_density_of_valence_states_at_300_K_per_cm3": 1.6e+19, "valence_top_at": "zone-boundary point k = (0, 1, 0)", "distance_to_the_next_valence_band_eV": 0.52}, "ground_state": {"method": "r²SCAN", "program": "dft", "energy_above_hull_meV_per_atom": 45, "magnetic_order": "none"}, "run_times": {"this_property": ["r²SCAN single point with band energies, 5 runs (20 atoms, 48 k-points): from 9 s (bands at 89 k-points) to 16 s (bands at 320 k-points) on 16 vCPUs (Intel Xeon), summing to 62 s.", "BoltzTraP2, band interpolation and Boltzmann transport (20 atoms, 3 bands, 540 irreducible k-points): 5 s on 4 vCPUs (AMD EPYC).", "Together these used 17 vCPU-minutes."]}}